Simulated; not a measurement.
{"title": "A matched pair for the selective deposition of Ru: RuCpEt(CO)₂, with SiMe₂(NMe₂)₂ as the inhibitor, on Ru(0001) and on SiO₂", "precursor": "RuCpEt(CO)₂ [dicarbonyl(cyclopentadienyl)(ethyl)ruthenium]", "inhibitor": "SiMe₂(NMe₂)₂ [bis(dimethylamino)dimethylsilane]", "co-reactant": "H₂ [hydrogen]", "series": ["Selective deposition: each precursor, after SiMe₂(NMe₂)₂ [bis(dimethylamino)dimethylsilane], on two surfaces. The first is bare Ru(0001), and the second is amorphous SiO₂ with 4.1 OH per nm²", "Selective deposition: RuCpEt(CO)₂ [dicarbonyl(cyclopentadienyl)(ethyl)ruthenium], after each inhibitor, on two surfaces. The first is bare Ru(0001), and the second is amorphous SiO₂ with 4.1 OH per nm²"], "method": "Plane-wave PAW DFT, on periodic slabs. Learned potentials quenched any glass and proposed the poses and paths, and r²SCAN+rVV10 refined the lowest, so it gives the structures, bond lengths and charges. The other functionals' energies are single points on those structures, with hybrids only where the slab has a gap. A lower pose or path may exist, and only a few sorts of first reaction were searched. On a layer those were up to three sorts at what is left of the surface, and one attack on the inhibitor.", "known_errors": "Such calculations failed our test of whether they predict a measured selectivity. A kinetic rule, which we fixed beforehand, turned their energies into a call of growth on one surface, on the other, or with no selectivity. It was right for 22 of 50 published cases (44%), where always saying “no selectivity” is right for 25. Of the 25 selective cases it got 6 and had 3 backwards, and it called 9 of the other 25 selective. Where all the functionals agreed it was right for 19 of 38. On 24 further cases it got 11, as does that same guess. This tests the slabs, the energies and that rule together, and says nothing of any one energy's accuracy. The simpler comparisons of rates that are given here weren't tested themselves, and neither they nor the methods' agreement should be read as a forecast of whether or where a film grows. Each surface is one small, ideal patch, which is taken to stay as it is. A rate is that of the most reactive site that was found, however scarce, so a face with few such sites can seem as reactive as one with many. Steps, grain boundaries, dirt, later reactions, the precursor's decomposition in the gas and the growth of nuclei are left out, so a ratio of first steps' rates isn't a film's selectivity. This method's transition states missed our check against measurements: r²SCAN+rVV10 put 18 of 19, mostly of small molecules on silicon and metals, lower against the gas than experiments do, and was off by 0.38 eV on average (76% of their mean size, or 3.7 decades in a rate at 250 °C), and rev-vdW-DF2 by 0.30 eV (59%). A second check judged r²SCAN+rVV10's mean errors by pass marks that we fixed beforehand. Its measurements are mostly of small molecules, and its desorptions mostly of weakly bound ones, near 200 K. The 55 free-energy barriers to desorption from metals were 22% off, mostly too high, which passes, but is no better than guessing one value for all (rev-vdW-DF2 was 30% off, mostly too low, and misses). Without Au and Ag r²SCAN+rVV10's error is 32%, which would miss. The 31 on bare oxides and graphite were 18% off, which passes (rev-vdW-DF2 was 29% off, and misses). The 20 prefactors of desorption were 1.5 decades off, mostly too high, which only just passes, but is no better than guessing one value for all. The 16 free-energy barriers to a first reaction on metals were 26% off, mostly too low, which misses (rev-vdW-DF2 was 26% off, mostly too low, and misses). The 14 free-energy barriers to a layer's decomposition on metals were 51% off, mostly too high, which misses, and is no better than guessing one value for all (rev-vdW-DF2 was 50% off, and misses). The worst was four times too high, in a perfect layer that left its fragments no free site, and 3 more layers gave no value. The 10 chances that a precursor reacts at a collision were 4.2 decades off, too high in 8, which misses, and is no better than guessing one value for all (rev-vdW-DF2 was 4.0 decades off, too high in 8, and misses). About half of those references are our estimates from the dose that saturates a face, whereas the calculation is for its best site. The 12 chances that H₂ or CH₄ reacts at a collision with a metal were 1.6 decades off, too high in 12, which passes (rev-vdW-DF2 was 1.0 decades off, too high in 10, and passes). The 43 full layers' densities were 27% off, which misses. On metals the outcome was right for 42 of 43 molecules that react on heating, and 18 of 27 that leave whole, which misses. Another 5 of its slowest cases hadn't ended. No rate was checked for a precursor of Mo, Ru or Hf, on a native oxide, or for any precursor on a layer. The SiO₂ slab isn't in its lowest form. The values here count from the slab as it was prepared, unless they say otherwise.", "definitions": "Energies are electronic ones, in eV, with no zero-point term. A binding energy, a top and a reaction energy count from the surface and the molecule apart, and are negative where they lie lower. A reaction's top is its highest saddle, or what stands in for one, and its products may lie higher still. Its barrier is that top above the whole molecule's bound state, as it's given. No barrier was searched between that state and the gas or a path's start, so the desorption barrier is taken as the binding's size. A reaction's values are those of the site where its path was followed, and its product may lie lower at another. A table of the fastest reaction's rates takes each method's own fastest at each temperature. But on a layer each reaction's way in from the gas was followed too, and gives the top where it's the harder step. A layer's loss counts from the intact layer, with any co-reactant apart. It's that of one of the better-held molecules, so a weaker one may go sooner, and the last ones later. A method that has no value for it is given r²SCAN+rVV10's in the fates. Those and the uptakes are a freshly dosed layer's, before any co-reactant. A star marks what is bound to the surface, and ·H a molecule or ligand that has taken up a hydrogen.", "rates": {"about": "Rates are by transition-state theory, from each named method's energies on r²SCAN+rVV10's structures, with a value for each temperature. The spread is the range of the methods' logarithms. rev-vdW-DF2 and optB88-vdW are close kin, so their agreement shows little. Gases are ideal, with their translation, rigid rotation, symmetry number and spin. Calculated vibrations are r²SCAN+rVV10's harmonic ones, of the whole molecule and of the surface's light atoms that it engages. A small imaginary one counts as real, and any under 50 cm⁻¹ is raised to that. Estimated vibrations come from a rule of ours, which turns a gas's rigid motions into soft vibrations and is fitted to calculated ones, so their prefactors are only typical ones. On 919 calculated states, most of them outside that fit, it misses the free energy's thermal part by 12% on average (about 13-fold in a rate at 280 °C), and by far more with bulky ligands, so it's shifted to match a like calculated state where there is one. For a bulky precursor that is bonded or reacting on an insulator's layer, that shift instead comes from fits of ours to how tightly its structure is held, made on about 4,000 calculated states. With each face left out in turn, they miss those states' thermal part by 5% on average (about threefold in a rate at 250 °C). They're less sure in the most crowded states, and at a top that is no saddle. On a conductor's layer the same fits are used, and are less sure, since they were made on insulators. They're corrected there by half of their mean miss on the clean face, for that precursor or else for others. Every site is taken to cover 0.2 nm², to match the calculated one, to ignore its neighbours and to trap each molecule that strikes it while it's empty. Desorption follows from that by detailed balance. “At once” marks a constant over kT/h, about 10¹³ s⁻¹, where this theory fails and no spread is given. A reaction's rate is how fast an unreacted site is converted for good, if that were its only reaction. A product can fall back until its by-product leaves, or until a further step uses it up, which is assumed to take a second. Only the time that a site spends unreacted is counted, so a rate can exceed that step's. A layer's group that leaves as a molecule counts as lost only once it's in the gas. An H atom that splits off an arriving molecule on a metal is assumed not to return. The rate includes the wait for a molecule, so it can't exceed the collisions, and methods that all reach that limit may still differ on the barrier. Tunnelling, other conformers and a weakly bound molecule's free gliding are left out, so the spread isn't the whole error. These are single steps on an ideal face, and not rates of growth.", "celsius": [150, 250, 350], "pressures_Pa": {"precursor": 10, "inhibitor": 100, "co-reactant": 100}}, "surfaces": {"Ru(0001)": {"is": "bare Ru(0001)", "work_function_eV": {"r²SCAN+rVV10": 5.15}}, "SiO₂": {"is": "amorphous SiO₂ with 4.1 OH per nm²", "note": "This is one patch of 1.5 nm² of one glass, whose sites differ from each other and from other patches'. It has strained small rings, and hollows about 5 Å deep.", "slab's_band_edges_from_the_vacuum_eV": {"r²SCAN+rVV10": {"highest_filled": -8.15, "lowest_empty": -1.93}, "HSE06-D3(BJ)": {"highest_filled": -9.09, "lowest_empty": -1.75}}}}, "precursor_on_the_clean_surfaces": {"Ru(0001)": {"cell": "1.01 nm², 64 atoms before the gas, 3×3 k-points and 540 eV", "whole_molecule": {"held_by": "5 bonds between its C and the face's Ru, 2 bonds between its O and the face's Ru and 3 bonds between its Ru and the face's Ru", "shortest_distances_Å": {"its C to the face's Ru": 2.04, "its O to the face's Ru": 2.13, "its Ru to the face's Ru": 2.79}, "its_most_stretched_bond": "C–O, by 9%", "bader_charge_of_the_bound_molecule_e": -0.93, "binding_energy_eV": {"r²SCAN+rVV10": -3.23, "rev-vdW-DF2": -2.72, "optB88-vdW": -2.55, "spread": "0.68 eV (21%)"}, "vibrations": "calculated", "desorption": {"log10_prefactor_per_second_at_250_C": 19.8, "log10_rate_constant_per_second": {"r²SCAN+rVV10": [-18.4, -11.1, -6.1], "rev-vdW-DF2": [-12.3, -6.1, -2.0], "optB88-vdW": [-10.3, -4.5, -0.6], "spread": [8.1, 6.6, 5.5]}}}, "fastest_reaction_by_r²SCAN+rVV10_at_250_C": {"equation": "RuCpEt(CO)₂ → C₉H₉O₂Ru* + H*, by C–H scission", "doubts": ["Some of these results are doubtful; see the notes after them."], "sort": "scission of one of its C–H bonds", "lengths_at_its_top_Å": {"C–H, parting": 1.43}, "bader_charge_of_the_gas's_atoms_at_its_end_e": -1.42, "barrier_eV": {"r²SCAN+rVV10": 0.19, "rev-vdW-DF2": 0.19, "optB88-vdW": 0.32, "spread": "0.13 eV (68%)"}, "top_eV": {"r²SCAN+rVV10": -3.04, "rev-vdW-DF2": -2.52, "optB88-vdW": -2.23, "spread": "0.81 eV (27%)"}, "reaction_energy_eV": {"r²SCAN+rVV10": -3.64, "rev-vdW-DF2": -3.07, "optB88-vdW": -2.77, "spread": "0.87 eV (24%)"}, "vibrations": "calculated and estimated", "log10_prefactor_per_second_at_250_C": 12.9, "notes_on_the_results": {"doubts": ["Another proposed path, which might be lower, came to nothing in DFT."]}}, "log10_rate_of_the_fastest_reaction_per_site_per_second": {"r²SCAN+rVV10": [4.2, 4.2, 4.1], "rev-vdW-DF2": [4.2, 4.2, 4.1], "optB88-vdW": [4.2, 4.2, 4.1], "spread": [0.0, 0.0, 0.0]}, "other_reactions": [{"equation": "RuCpEt(CO)₂ → Ru(C₅H₅)Et(CO)* + CO*", "doubts": ["Some of these results are doubtful; see the notes after them."], "r²SCAN+rVV10": {"reaction_energy_eV": -3.89}, "notes_on_the_results": {"doubts": ["Its reaction energy is that of a lower form of the product, to which no way was calculated."]}}]}, "SiO₂": {"cell": "1.45 nm², 101 atoms before the gas, 1×1 k-points and 540 eV", "doubts": ["Some of these results are doubtful; see the notes after them."], "whole_molecule": {"held_by": "2 hydrogen bonds between its O and the face's H", "shortest_distances_Å": {"its O to the face's H": 1.78}, "bader_charge_of_the_bound_molecule_e": 0.03, "binding_energy_eV": {"r²SCAN+rVV10": -1.08, "rev-vdW-DF2": -0.96, "optB88-vdW": -1.32, "HSE06-D3(BJ)": -1.16, "ωB97M-V": -1.03, "spread": "0.36 eV (33%)"}, "vibrations": "calculated", "desorption": {"log10_prefactor_per_second_at_250_C": 19.2, "log10_rate_constant_per_second": {"r²SCAN+rVV10": [7.8, 10.0, 11.4], "rev-vdW-DF2": [9.1, 11.1, 12.4], "optB88-vdW": [4.9, 7.6, 9.5], "HSE06-D3(BJ)": [6.8, 9.2, 10.8], "ωB97M-V": [8.3, 10.4, 11.8], "spread": [4.2, 3.5, 2.9]}}}, "fastest_reaction_by_r²SCAN+rVV10_at_250_C": {"equation": "O–H* + RuCpEt(CO)₂ → O–Ru(C₅H₅)(CO)₂* + C₂H₆", "doubts": ["Its top is the highest structure on the lowest way through all that DFT's search calculated, and may be no true saddle.", "Some of these results are doubtful; see the notes after them."], "sort": "exchange of its Et with the face's O–H", "lengths_at_its_top_Å": {"O–H, parting": 1.42, "Ru–C, parting": 2.34, "H–C, forming": 1.39, "Ru–O, forming": 3.1}, "barrier_eV": {"r²SCAN+rVV10": 1.19, "rev-vdW-DF2": 1.11, "optB88-vdW": 1.16, "HSE06-D3(BJ)": 1.22, "ωB97M-V": 1.09, "spread": "0.13 eV (11%)"}, "top_eV": {"r²SCAN+rVV10": 0.11, "rev-vdW-DF2": 0.14, "optB88-vdW": -0.16, "HSE06-D3(BJ)": 0.06, "ωB97M-V": 0.06, "spread": "0.30 eV (273%)"}, "reaction_energy_with_the_by_product_in_the_gas_eV": {"r²SCAN+rVV10": -1.17, "rev-vdW-DF2": -1.12, "optB88-vdW": -1.42, "HSE06-D3(BJ)": -1.27, "ωB97M-V": -1.4, "spread": "0.30 eV (26%)"}, "desorption_barrier_of_the_by_product_eV": {"r²SCAN+rVV10": 0.19, "rev-vdW-DF2": 0.16, "optB88-vdW": 0.24, "HSE06-D3(BJ)": 0.19, "ωB97M-V": 0.19, "spread": "0.08 eV (42%)"}, "vibrations": "calculated", "log10_prefactor_per_second_at_250_C": 14.1, "notes_on_the_results": {"doubts": ["An approximate top stands in for its transition state, so its rate is rough."]}}, "log10_rate_of_the_fastest_reaction_per_site_per_second": {"r²SCAN+rVV10": [-2.1, -2.0, -1.8], "rev-vdW-DF2": [-2.5, -2.2, -2.0], "optB88-vdW": [1.0, 0.6, 0.4], "HSE06-D3(BJ)": [-1.5, -1.5, -1.4], "ωB97M-V": [-1.5, -1.4, -1.4], "spread": [3.5, 2.8, 2.4]}, "other_reactions": [{"equation": "O–H* + RuCpEt(CO)₂ → O–RuEt(CO)₂* + CpH", "doubts": ["Some of these results are doubtful; see the notes after them."], "r²SCAN+rVV10": {"reaction_energy_with_the_by_product_in_the_gas_eV": 1.08, "the_same_with_the_product_settled_to_a_lower_form_which_the_rates_do_not_use_eV": 0.85}, "notes_on_the_results": {"doubts": ["Its rate has the by-product leave before the product takes its settled form, which has more bonds to the face. If the two go together, the reaction may last more readily than its rate says, by up to 2.1 decades in r²SCAN+rVV10 at 250 °C."]}}, {"equation": "RuCpEt(CO)₂ → Ru(C₅H₅)Et(CO)* + CO", "r²SCAN+rVV10": {"reaction_energy_with_the_by_product_in_the_gas_eV": 1.46, "the_same_with_the_product_settled_to_a_lower_form_which_the_rates_do_not_use_eV": 1.31}}], "notes_on_the_results": {"doubts": ["D3's coefficients for Ru switch near these structures, by a step of about 0.08 eV for each such atom, so HSE06-D3(BJ)'s values are less sure."]}}}, "inhibitor_on_the_clean_surfaces": {"Ru(0001)": {"cell": "1.01 nm², 64 atoms before the gas, 3×3 k-points and 510 eV", "whole_molecule": {"held_by": "2 bonds between its N and the face's Ru", "shortest_distances_Å": {"its N to the face's Ru": 2.3}, "its_most_stretched_bond": "Si–N, by 4%", "bader_charge_of_the_bound_molecule_e": 0.05, "binding_energy_eV": {"r²SCAN+rVV10": -2.08, "rev-vdW-DF2": -1.63, "optB88-vdW": -1.66, "spread": "0.45 eV (22%)"}, "vibrations": "calculated", "desorption": {"log10_prefactor_per_second_at_250_C": 20.5, "log10_rate_constant_per_second": {"r²SCAN+rVV10": [-3.6, 1.0, 4.1], "rev-vdW-DF2": [1.7, 5.3, 7.8], "optB88-vdW": [1.4, 5.0, 7.5], "spread": [5.3, 4.3, 3.7]}}}, "fastest_reaction_by_r²SCAN+rVV10_at_250_C": {"equation": "SiMe₂(NMe₂)₂ → C₆H₁₇N₂Si* + H*, by C–H scission", "doubts": ["Some of these results are doubtful; see the notes after them."], "sort": "scission of one of its C–H bonds", "lengths_at_its_top_Å": {"C–H, parting": 1.42}, "bader_charge_of_the_gas's_atoms_at_its_end_e": -0.55, "barrier_eV": {"r²SCAN+rVV10": 0.23, "rev-vdW-DF2": 0.26, "optB88-vdW": 0.39, "spread": "0.16 eV (70%)"}, "top_eV": {"r²SCAN+rVV10": -1.84, "rev-vdW-DF2": -1.37, "optB88-vdW": -1.27, "spread": "0.57 eV (31%)"}, "reaction_energy_eV": {"r²SCAN+rVV10": -2.75, "rev-vdW-DF2": -2.23, "optB88-vdW": -2.15, "spread": "0.60 eV (22%)"}, "vibrations": "calculated", "log10_prefactor_per_second_at_250_C": 12.3, "notes_on_the_results": {"doubts": ["Its reaction energy is that of a lower form of the product, to which no way was calculated."]}}, "log10_rate_of_the_fastest_reaction_per_site_per_second": {"r²SCAN+rVV10": [5.3, 5.3, 5.2], "rev-vdW-DF2": [5.3, 5.3, 5.2], "optB88-vdW": [5.3, 5.3, 5.2], "spread": [0.0, 0.0, 0.0]}, "other_reactions": [{"equation": "SiMe₂(NMe₂)₂ → SiMe₂(NMe₂)* + NMe₂*", "r²SCAN+rVV10": {"reaction_energy_eV": -2.41}, "notes_on_the_results": {"doubts": ["At 250 °C its product mostly falls back."]}}]}, "SiO₂": {"cell": "1.45 nm², 101 atoms before the gas, 1×1 k-points and 540 eV", "whole_molecule": {"held_by": "2 hydrogen bonds between its N and the face's H", "shortest_distances_Å": {"its N to the face's H": 1.6}, "bader_charge_of_the_bound_molecule_e": 0.17, "binding_energy_eV": {"r²SCAN+rVV10": -1.3, "rev-vdW-DF2": -1.23, "optB88-vdW": -1.45, "HSE06-D3(BJ)": -1.28, "ωB97M-V": -1.21, "spread": "0.24 eV (18%)"}, "vibrations": "calculated", "desorption": {"log10_prefactor_per_second_at_250_C": 20.2, "log10_rate_constant_per_second": {"r²SCAN+rVV10": [5.7, 8.5, 10.3], "rev-vdW-DF2": [6.5, 9.1, 10.9], "optB88-vdW": [3.9, 7.0, 9.1], "HSE06-D3(BJ)": [5.9, 8.6, 10.4], "ωB97M-V": [6.7, 9.3, 11.0], "spread": [2.8, 2.3, 1.9]}}}, "fastest_reaction_by_r²SCAN+rVV10_at_250_C": {"equation": "O–H* + SiMe₂(NMe₂)₂ → O–SiMe₂(NMe₂)* + HNMe₂", "sort": "exchange of its NMe₂ with the face's O–H", "lengths_at_its_top_Å": {"O–H, parting": 1.95, "H–N, forming": 1.02, "Si–O, forming": 2.2}, "barrier_eV": {"r²SCAN+rVV10": 0.5, "rev-vdW-DF2": 0.55, "optB88-vdW": 0.45, "HSE06-D3(BJ)": 0.6, "ωB97M-V": 0.35, "spread": "0.25 eV (50%)"}, "top_eV": {"r²SCAN+rVV10": -0.8, "rev-vdW-DF2": -0.68, "optB88-vdW": -0.99, "HSE06-D3(BJ)": -0.69, "ωB97M-V": -0.86, "spread": "0.31 eV (39%)"}, "desorption_barrier_of_the_by_product_eV": {"r²SCAN+rVV10": 0.41, "rev-vdW-DF2": 0.37, "optB88-vdW": 0.54, "HSE06-D3(BJ)": 0.41, "ωB97M-V": 0.45, "spread": "0.17 eV (41%)"}, "vibrations": "calculated", "log10_prefactor_per_second_at_250_C": 11.3}, "log10_rate_of_the_fastest_reaction_per_site_per_second": {"r²SCAN+rVV10": [3.6, 2.3, 1.4], "rev-vdW-DF2": [2.3, 1.2, 0.4], "optB88-vdW": [4.6, 4.1, 2.9], "HSE06-D3(BJ)": [2.3, 1.2, 0.4], "ωB97M-V": [4.4, 2.9, 1.8], "spread": [2.3, 2.9, 2.5]}}}, "inhibitor_layers": {"Ru(0001)": {"form": "a layer of SiC₆H₁₇N₂ from SiMe₂(NMe₂)₂, held by C–Ru and N–Ru bonds (SiMe₂(NMe₂)₂ → SiC₆H₁₇N₂* + ½ H₂)", "molecules_in_the_cell": 3, "molecules_per_nm2": 1.9, "height_Å": 5.5, "bonds_to_the_face": {"C–Ru": {"for_each_molecule": 1.7, "mean_Å": 2.22}, "N–Ru": {"for_each_molecule": 1.3, "mean_Å": 2.29}}, "share_of_the_face_hidden_from_above": 0.93, "widest_opening_from_above_Å": 1.3, "widest_opening_with_one_missing_Å": 5.4, "energy_of_adding_the_first_eV": {"r²SCAN+rVV10": -2.2, "rev-vdW-DF2": -1.79, "optB88-vdW": -1.77, "spread": "0.43 eV (20%)"}, "loss_by_heat": {"equation": "C₆H₁₇N₂Si* → CH₂* + C₅H₁₅N₂Si*", "doubts": ["Only the scission of one of each molecule's Si–C bonds was searched. Its other bonds may part far sooner.", "Some of these results are doubtful; see the notes after them."], "top_eV": {"r²SCAN+rVV10": 0.22, "rev-vdW-DF2": 0.22, "optB88-vdW": 0.38, "spread": "0.16 eV (73%)"}, "reaction_energy_eV": {"r²SCAN+rVV10": -0.59, "rev-vdW-DF2": -0.53, "optB88-vdW": -0.32, "spread": "0.27 eV (46%)"}, "vibrations": "calculated and estimated", "log10_rate_of_crossing_its_top_per_molecule_per_second": {"r²SCAN+rVV10": [10.8, 11.1, 11.4], "rev-vdW-DF2": [10.8, 11.2, 11.4], "optB88-vdW": [8.9, 9.6, 10.1], "spread": [1.9, 1.6, 1.3]}, "notes_on_the_results": {"doubts": ["By r²SCAN+rVV10 at 250 °C its product mostly falls back, so its rate of crossing is an upper limit on its decomposing by this path.", "In C₆H₁₇N₂Si* → CH₂* + C₅H₁₅N₂Si* nothing was followed to the gas. Its products were reached by no joined path, and may still lie far above their lowest places. So the molecule may decompose nearly as fast as it crosses that top.", "Its reaction energy is that of a lower form of the product, to which no way was calculated."]}}, "loss_by_H₂": {"equation": "C₆H₁₇N₂Si* + H₂ → SiMe₂(NMe₂)₂ + H*", "doubts": ["Some of these results are doubtful; see the notes after them."], "top_eV": {"r²SCAN+rVV10": 0.23, "rev-vdW-DF2": 0.31, "optB88-vdW": 0.35, "spread": "0.12 eV (52%)"}, "reaction_energy_with_the_by_product_in_the_gas_eV": {"r²SCAN+rVV10": 0.63, "rev-vdW-DF2": 0.38, "optB88-vdW": 0.56, "spread": "0.25 eV (40%)"}, "vibrations": "calculated", "log10_rate_per_molecule_per_second": {"r²SCAN+rVV10": [0.7, 1.6, 2.1], "rev-vdW-DF2": [0.1, 0.9, 1.4], "optB88-vdW": [-0.5, 0.5, 1.1], "spread": [1.2, 1.1, 1.0]}, "notes_on_the_results": {"doubts": ["The layer is crowded, in that its weakest molecule gains 1.4 eV less than a lone one in r²SCAN+rVV10. Any one molecule's loss can relieve that, so a fast loss may only thin the layer."]}}}, "SiO₂": {"form": "a layer of SiC₄H₁₂N from SiMe₂(NMe₂)₂, held by Si–O bonds, in place of some of the face's H (SiMe₂(NMe₂)₂ + H* → SiC₄H₁₂N* + C₂H₇N)", "molecules_in_the_cell": 3, "molecules_per_nm2": 2.1, "height_Å": 3.8, "bonds_to_the_face": {"Si–O": {"for_each_molecule": 1.0, "mean_Å": 1.68}}, "share_of_the_face_hidden_from_above": 0.74, "widest_opening_from_above_Å": 4.0, "widest_opening_with_one_missing_Å": 6.1, "face's_protons_left_in_the_cell": {"O–H": 3}, "energy_of_adding_the_first_eV": {"r²SCAN+rVV10": -1.47, "rev-vdW-DF2": -1.4, "optB88-vdW": -1.56, "HSE06-D3(BJ)": -1.49, "ωB97M-V": -1.41, "spread": "0.16 eV (11%)"}, "loss_by_heat": {"equation": "C₄H₁₂NOSi* + H* → C₄H₁₃NOSi", "doubts": ["Some of these results are doubtful; see the notes after them."], "top_eV": {"r²SCAN+rVV10": 2.06, "rev-vdW-DF2": 1.89, "optB88-vdW": 1.96, "HSE06-D3(BJ)": 2.03, "ωB97M-V": 2.03, "spread": "0.17 eV (8%)"}, "reaction_energy_with_the_by_product_in_the_gas_eV": {"r²SCAN+rVV10": 2.52, "rev-vdW-DF2": 2.26, "optB88-vdW": 2.59, "HSE06-D3(BJ)": 2.54, "ωB97M-V": 2.56, "spread": "0.33 eV (13%)"}, "vibrations": "calculated", "log10_rate_per_molecule_per_second": {"r²SCAN+rVV10": [-11.2, -6.6, -3.4], "rev-vdW-DF2": [-9.2, -4.9, -2.0], "optB88-vdW": [-10.5, -5.7, -2.6], "HSE06-D3(BJ)": [-10.9, -6.3, -3.2], "ωB97M-V": [-10.9, -6.3, -3.2], "spread": [2.0, 1.7, 1.4]}, "notes_on_the_results": {"doubts": ["Another proposed path, which might be lower, came to nothing in DFT.", "A path with a saddle 0.22 eV lower was passed over, for its poorer product or its other stages.", "The layer is crowded, in that its weakest molecule gains 0.5 eV less than a lone one in r²SCAN+rVV10. Any one molecule's loss can relieve that, so a fast loss may only thin the layer."]}}, "loss_by_H₂": {"equation": "C₄H₁₂NSi* + H₂ → C₄H₁₃NSi + H*", "doubts": ["Some of these results are doubtful; see the notes after them."], "top_eV": {"r²SCAN+rVV10": 2.58, "rev-vdW-DF2": 2.46, "optB88-vdW": 2.59, "HSE06-D3(BJ)": 2.54, "ωB97M-V": 2.76, "spread": "0.30 eV (12%)"}, "reaction_energy_with_the_by_product_in_the_gas_eV": {"r²SCAN+rVV10": 1.38, "rev-vdW-DF2": 1.21, "optB88-vdW": 1.52, "HSE06-D3(BJ)": 1.34, "ωB97M-V": 1.49, "spread": "0.31 eV (22%)"}, "vibrations": "calculated", "log10_rate_per_molecule_per_second": {"r²SCAN+rVV10": [-27.7, -21.8, -17.7], "rev-vdW-DF2": [-26.4, -20.7, -16.8], "optB88-vdW": [-27.9, -21.9, -17.8], "HSE06-D3(BJ)": [-27.3, -21.4, -17.4], "ωB97M-V": [-30.0, -23.6, -19.2], "spread": [3.6, 2.9, 2.4]}, "notes_on_the_results": {"doubts": ["The layer is crowded, in that its weakest molecule gains 0.5 eV less than a lone one in r²SCAN+rVV10. Any one molecule's loss can relieve that, so a fast loss may only thin the layer."]}}}}, "precursor_on_a_full_layer": {"Ru(0001)": {"note": "These take the layer as given, though r²SCAN+rVV10 doesn't show it to stay at 150 or 250 or 350 °C.", "cell": "1.57 nm², with 178 atoms in the slab and its layer, 2×2 k-points and a cutoff of 540 eV", "whole_molecule": {"held_by": "no bond or hydrogen bond, going by distances", "shortest_distances_Å": {"its H to an inhibitor's N": 2.56}, "height_of_its_Ru_above_the_undisturbed_layer's_highest_heavy_atom_Å": 1.5, "bader_charge_of_the_bound_molecule_e": -0.02, "binding_energy_eV": {"r²SCAN+rVV10": -0.66, "rev-vdW-DF2": -0.52, "optB88-vdW": -0.77, "spread": "0.25 eV (38%)"}, "vibrations": "estimated", "desorption": {"log10_prefactor_per_second_at_250_C": 17.9, "log10_rate_constant_per_second": {"r²SCAN+rVV10": [11.4, 12.7, "at once"], "rev-vdW-DF2": ["at once", "at once", "at once"], "optB88-vdW": [10.1, 11.6, 12.6]}}}, "fastest_reaction_by_r²SCAN+rVV10_at_250_C": {"equation": "RuCpEt(CO)₂ → C₉H₉O₂Ru* + H*, by C–H scission", "doubts": ["Some of these results are doubtful; see the notes after them."], "sort": "scission of one of its C–H bonds", "lengths_at_its_top_Å": {"C–H, parting": 1.43}, "barrier_eV": {"r²SCAN+rVV10": 0.96, "rev-vdW-DF2": 1.2, "optB88-vdW": 1.36, "spread": "0.40 eV (42%)"}, "reaction_energy_eV": {"r²SCAN+rVV10": -0.46, "rev-vdW-DF2": -0.05, "optB88-vdW": -0.13, "spread": "0.41 eV (89%)"}, "vibrations": "estimated", "log10_prefactor_per_second_at_250_C": 11.5, "notes_on_the_results": {"doubts": ["By r²SCAN+rVV10 at 250 °C its H could return within a second, so its rate holds only if that H is carried off.", "Its saddle wasn't followed down to the reactants and the products.", "The search moved inhibitors by up to 1.8 Å across the face, and the energies include that. No barrier to those moves was calculated, so the layer may block more than this shows."]}}, "log10_rate_of_the_fastest_reaction_per_site_per_second": {"r²SCAN+rVV10": [-5.3, -4.8, -4.4], "rev-vdW-DF2": [-9.7, -8.3, -7.4], "optB88-vdW": [-8.7, -7.5, -6.7], "spread": [4.4, 3.5, 3.0]}, "other_reactions": [{"equation": "RuCpEt(CO)₂ → Ru(C₅H₅)Et(CO)* + CO*", "doubts": ["Some of these results are doubtful; see the notes after them."], "r²SCAN+rVV10": {"reaction_energy_eV": -0.79}, "notes_on_the_results": {"doubts": ["Its saddle wasn't followed down to the reactants and the products.", "The search moved inhibitors by up to 2.5 Å across the face, and the energies include that. No barrier to those moves was calculated, so the layer may block more than this shows."]}}, {"equation": "[C₆H₁₇N₂Si]* + RuCpEt(CO)₂ → [C₆H₁₇N₂Si]Ru(C₅H₅)Et(CO)* + CO, where the inhibitor's group is in square brackets", "doubts": ["Some of these results are doubtful; see the notes after them."], "r²SCAN+rVV10": {"reaction_energy_with_the_by_product_in_the_gas_eV": 1.37}, "notes_on_the_results": {"doubts": ["Its saddle wasn't followed down to the reactants and the products."]}}]}, "SiO₂": {"cell": "1.45 nm², with 152 atoms in the slab and its layer, 1×1 k-points and a cutoff of 540 eV", "doubts": ["Some of these results are doubtful; see the notes after them."], "whole_molecule": {"held_by": "no bond or hydrogen bond, going by distances", "shortest_distances_Å": {"its H to the face's O": 2.47}, "height_of_its_Ru_above_the_undisturbed_layer's_highest_heavy_atom_Å": 1.4, "bader_charge_of_the_bound_molecule_e": -0.01, "binding_energy_eV": {"r²SCAN+rVV10": -0.78, "rev-vdW-DF2": -0.72, "optB88-vdW": -1.02, "HSE06-D3(BJ)": -0.8, "ωB97M-V": -0.83, "spread": "0.30 eV (38%)"}, "vibrations": "estimated", "desorption": {"log10_prefactor_per_second_at_250_C": 17.9, "log10_rate_constant_per_second": {"r²SCAN+rVV10": [10.0, 11.5, 12.5], "rev-vdW-DF2": [10.7, 12.1, 13.0], "optB88-vdW": [7.2, 9.2, 10.6], "HSE06-D3(BJ)": [9.7, 11.3, 12.4], "ωB97M-V": [9.3, 11.0, 12.1], "spread": [3.5, 2.9, 2.4]}}}, "log10_rate_of_the_fastest_reaction_per_site_per_second": {"r²SCAN+rVV10": [-21.5, -17.7, -15.2], "rev-vdW-DF2": [-23.5, -19.5, -16.7], "optB88-vdW": [-18.7, -15.5, -13.4], "HSE06-D3(BJ)": [-24.6, -20.4, -17.5], "ωB97M-V": [-21.8, -18.1, -15.6], "spread": [5.9, 4.9, 4.1]}, "notes_on_the_results": {"doubts": ["D3's coefficients for Ru switch near these structures, by a step of about 0.12 eV for each such atom, so HSE06-D3(BJ)'s values are less sure."]}}}, "precursor_on_a_layer_with_one_molecule_missing": {"Ru(0001)": {"note": "These take the layer as given, though r²SCAN+rVV10 doesn't show it to stay at 150 or 250 or 350 °C.", "cell": "1.57 nm², with 152 atoms in the slab and its layer, 2×2 k-points and a cutoff of 540 eV", "not_searched": ["No further reaction was searched, since in the learned potential the precursor reacts freely with the face itself."], "whole_molecule": {"held_by": "bonding of its C to the face's Ru, bonding of its Ru to the face's Ru and bonding of its O to the face's Ru", "shortest_distances_Å": {"its Ru to the face's Ru": 2.81, "its C to the face's Ru": 1.89}, "height_of_its_Ru_above_the_undisturbed_layer's_highest_heavy_atom_Å": -2.2, "bader_charge_of_the_bound_molecule_e": -1.0, "binding_energy_eV": {"r²SCAN+rVV10": -2.52, "rev-vdW-DF2": -2.02, "optB88-vdW": -2.08, "spread": "0.50 eV (20%)"}, "vibrations": "estimated", "desorption": {"log10_prefactor_per_second_at_250_C": 20.4, "log10_rate_constant_per_second": {"r²SCAN+rVV10": [-8.9, -3.3, 0.5], "rev-vdW-DF2": [-3.0, 1.5, 4.5], "optB88-vdW": [-3.7, 0.9, 4.0], "spread": [5.9, 4.8, 4.0]}}}, "fastest_reaction_by_r²SCAN+rVV10_at_250_C": {"equation": "RuCpEt(CO)₂ → Ru(C₅H₅)Et(CO)* + CO*", "doubts": ["Some of these results are doubtful; see the notes after them."], "sort": "scission of its Ru–CO bond", "lengths_at_its_top_Å": {"Ru–C, parting": 2.55}, "barrier_eV": {"r²SCAN+rVV10": 0.01, "rev-vdW-DF2": 0.03, "optB88-vdW": 0.03, "spread": "0.02 eV"}, "top_eV": {"r²SCAN+rVV10": -2.51, "rev-vdW-DF2": -1.99, "optB88-vdW": -2.05, "spread": "0.52 eV (21%)"}, "reaction_energy_eV": {"r²SCAN+rVV10": -3.22, "rev-vdW-DF2": -2.73, "optB88-vdW": -2.74, "spread": "0.49 eV (15%)"}, "vibrations": "estimated", "log10_prefactor_per_second_at_250_C": 12.8, "notes_on_the_results": {"doubts": ["Its saddle wasn't followed down to the reactants and the products."]}}, "log10_rate_of_the_fastest_reaction_per_site_per_second": {"r²SCAN+rVV10": [4.2, 4.2, 4.1], "rev-vdW-DF2": [4.2, 4.2, 4.1], "optB88-vdW": [4.2, 4.2, 4.1], "spread": [0.0, 0.0, 0.0]}}, "SiO₂": {"cell": "1.45 nm², with 135 atoms in the slab and its layer, 1×1 k-points and a cutoff of 540 eV", "doubts": ["Some of these results are doubtful; see the notes after them."], "whole_molecule": {"held_by": "no bond or hydrogen bond, going by distances", "shortest_distances_Å": {"its H to the face's Si": 2.94}, "height_of_its_Ru_above_the_undisturbed_layer's_highest_heavy_atom_Å": 0.4, "bader_charge_of_the_bound_molecule_e": 0.0, "binding_energy_eV": {"r²SCAN+rVV10": -0.77, "rev-vdW-DF2": -0.72, "optB88-vdW": -1.02, "HSE06-D3(BJ)": -0.83, "ωB97M-V": -0.84, "spread": "0.30 eV (39%)"}, "vibrations": "estimated", "desorption": {"log10_prefactor_per_second_at_250_C": 17.9, "log10_rate_constant_per_second": {"r²SCAN+rVV10": [10.0, 11.6, 12.6], "rev-vdW-DF2": [10.7, 12.1, 13.0], "optB88-vdW": [7.1, 9.2, 10.6], "HSE06-D3(BJ)": [9.3, 11.0, 12.1], "ωB97M-V": [9.2, 10.9, 12.0], "spread": [3.6, 2.9, 2.4]}}}, "fastest_reaction_by_r²SCAN+rVV10_at_250_C": {"equation": "O–H* + RuCpEt(CO)₂ → O–Ru(C₅H₅)(CO)₂* + C₂H₆", "sort": "exchange of its Et with the face's O–H", "lengths_at_its_top_Å": {"O–H, parting": 1.4, "Ru–C, parting": 2.42, "H–C, forming": 1.32, "Ru–O, forming": 2.97}, "barrier_eV": {"r²SCAN+rVV10": 1.94, "rev-vdW-DF2": 1.94, "optB88-vdW": 1.87, "HSE06-D3(BJ)": 1.97, "ωB97M-V": 1.85, "spread": "0.12 eV (6%)"}, "top_eV": {"r²SCAN+rVV10": 1.17, "rev-vdW-DF2": 1.22, "optB88-vdW": 0.85, "HSE06-D3(BJ)": 1.13, "ωB97M-V": 1.01, "spread": "0.37 eV (32%)"}, "reaction_energy_with_the_by_product_in_the_gas_eV": {"r²SCAN+rVV10": -0.32, "rev-vdW-DF2": -0.23, "optB88-vdW": -0.55, "HSE06-D3(BJ)": -0.4, "ωB97M-V": -0.58, "spread": "0.35 eV (109%)"}, "desorption_barrier_of_the_by_product_eV": {"r²SCAN+rVV10": 0.25, "rev-vdW-DF2": 0.24, "optB88-vdW": 0.38, "HSE06-D3(BJ)": 0.25, "ωB97M-V": 0.25, "spread": "0.14 eV (56%)"}, "vibrations": "estimated", "log10_prefactor_per_second_at_250_C": 12.3, "notes_on_the_results": {"doubts": ["The search met a form of the layer that lies 0.30 eV below the one that it was given, and its energies count from that."]}}, "log10_rate_of_the_fastest_reaction_per_site_per_second": {"r²SCAN+rVV10": [-15.2, -12.6, -10.9], "rev-vdW-DF2": [-15.9, -13.2, -11.3], "optB88-vdW": [-11.4, -9.6, -8.3], "HSE06-D3(BJ)": [-14.8, -12.3, -10.6], "ωB97M-V": [-13.3, -11.1, -9.6], "spread": [4.5, 3.6, 3.0]}, "other_reactions": [{"equation": "O–H* + RuCpEt(CO)₂ → O–RuEt(CO)₂* + CpH", "r²SCAN+rVV10": {"reaction_energy_with_the_by_product_in_the_gas_eV": 0.68}, "notes_on_the_results": {"doubts": ["The search met a form of the layer that lies 0.30 eV below the one that it was given, and its energies count from that."]}}, {"equation": "[C₄H₁₂NSi]* + RuCpEt(CO)₂ → [C₄H₁₂NSi]Ru(C₅H₅)Et(CO)* + CO, where the inhibitor's group is in square brackets", "doubts": ["Some of these results are doubtful; see the notes after them."], "r²SCAN+rVV10": {"reaction_energy_with_the_by_product_in_the_gas_eV": 1.34}, "notes_on_the_results": {"doubts": ["Its saddle wasn't followed down to the reactants and the products.", "The search met a form of the layer that lies 0.30 eV below the one that it was given, and its energies count from that."]}}], "notes_on_the_results": {"doubts": ["The search met a form of the layer that lies 0.30 eV below the one that it was given, and its energies count from that.", "D3's coefficients for Ru switch near these structures, by a step of about 0.10 eV for each such atom, so HSE06-D3(BJ)'s values are less sure."]}}}, "comparison": {"about": "These are calculated steps on ideal slabs, and no forecast of whether or where a film grows, even where the methods agree. A rule that we built on such steps called 22 of 50 published cases of selective deposition rightly (44%), where always saying “no selectivity” gets 25. What follows comes from the same states as the rates above. The precursor's uptake is how often an empty site gains it for at least a second. Where the bound molecule stays that long, every collision is assumed to count, less any that a calculated saddle before that state turns back. Otherwise it's the collisions times the chance of its likeliest reaction that leaves its central atom there. It has a range where a product can fall back or carry that atom off, or where the whole molecule, if it ignored its neighbours, would fill most sites but leaves within a second, as the further step that uses that state up takes a second or no time. Where r²SCAN+rVV10 has a by-product leave within that second, its calculated exit is the further step, and gives no range. By our own criterion the inhibitor stays where a lone molecule takes the layer's form within 100 s at 100 Pa, and then can't return to the gas within a second. A form that loses an H to a metal, or an acidic one to a bare metallic nitride's N or a metal's adsorbed O (whose hop to the metal is assumed), stays instead unless it's over 0.2 eV uphill in free energy, with that H adsorbed or gone as H₂ at 0.1 Pa, and always where we lack the H's energy. The layer is then taken to be complete, unless heat removes one of its molecules, or takes one over the top of a scission on a metal (other than a β hydrogen's), within a second, which may only thin it, and the precursor then has no rate. Nor has it where a form that wouldn't last crosses such a top, or loses one of two fragments other than H, sooner than it returns to the gas. Otherwise, where no form stays the surface is taken to be clean, though a few molecules may still break there, and where only another form does, whose layer wasn't calculated, the precursor has no rate. A layer is full by our own cut-off on what a further molecule gains, and a missing molecule's site is as it was before the inhibitor came. Further bonds, cross-links and reactions of a molecule's leftover ligands are left out, and only a few sorts of loss were searched. A form that has given off a by-product is assumed not to return, though on a hydroxylated oxide it might, by taking a neighbouring OH's proton.", "the_inhibitor's_fate": {"Ru(0001)": {"note": "These leave out a possible way of decomposing, which wasn't searched.", "r²SCAN+rVV10": ["thins or decomposes", "thins or decomposes", "thins or decomposes"], "rev-vdW-DF2": ["thins or decomposes", "thins or decomposes", "thins or decomposes"], "optB88-vdW": ["thins or decomposes", "thins or decomposes", "thins or decomposes"]}, "SiO₂": {"r²SCAN+rVV10": ["stays", "stays", "stays"], "rev-vdW-DF2": ["stays", "stays", "stays"], "optB88-vdW": ["stays", "stays", "stays"], "HSE06-D3(BJ)": ["stays", "stays", "stays"], "ωB97M-V": ["stays", "stays", "stays"]}}, "log10_of_the_precursor's_uptake_on_Ru(0001)_over_that_on_SiO₂": {"without the inhibitor": {"r²SCAN+rVV10": [6.3, 6.1, 5.9], "rev-vdW-DF2": [6.7, 6.4, 6.2], "optB88-vdW": [3.1, 3.5, 3.8], "spread": [3.6, 2.9, 2.4]}}, "at_250_C": {"the inhibitor": "By r²SCAN+rVV10, on Ru(0001) the inhibitor thins or decomposes, and on SiO₂ it stays. On Ru(0001) heat breaks up a better-held molecule of the layer in very roughly 10^-11 s (C₆H₁₇N₂Si* → CH₂* + C₅H₁₅N₂Si*, -0.6 eV), though its fragments may rejoin. What that leaves can differ from the calculated gap. On Ru(0001) H₂ removes a better-held molecule of the layer in about 10^-2 s (C₆H₁₇N₂Si* + H₂ → SiMe₂(NMe₂)₂ + H*, +0.6 eV), which may only thin it, as it's crowded. What that leaves can differ from the calculated gap. On SiO₂ one more molecule would still lower the free energy, by up to 0.5 eV, so a real layer may be denser, and may block better. On SiO₂ each of its molecules keeps a reactive group on its Si, whose further reactions are left out.", "without the inhibitor": "By r²SCAN+rVV10, on Ru(0001) the precursor binds by 3.2 eV and stays, and is assumed to be taken up at every collision, which is an upper limit, as any barrier on its way in is left out. On SiO₂ the precursor is taken up by reacting (O–H* + RuCpEt(CO)₂ → O–Ru(C₅H₅)(CO)₂* + C₂H₆), at very roughly 10^-2 s⁻¹. On SiO₂ the top is approximate, so the rate is rough. Its calculated uptake is at least tenfold faster on Ru(0001) by all 3 methods. It's over 1 s⁻¹ on both by optB88-vdW."}}, "run_times": {"about": "Measured hours of all the calculations that this pair draws on, most of which other records share. A card is a GPU.", "programs": ["dft", "dft", "PET-MAD-S 1.6.0", "dft-python", "simple-dftd3 1.7"], "r²SCAN+rVV10": {"core_hours": 1952.85}, "rev-vdW-DF2": {"core_hours": 223.4}, "optB88-vdW": {"core_hours": 237.34}, "HSE06-D3(BJ)": {"core_hours": 42.21, "card_hours": 0.14}, "ωB97M-V": {"core_hours": 235.31, "card_hours": 0.29}, "searches, and other runs": {"core_hours": 881.12, "card_hours": 0.37}}}